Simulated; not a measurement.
{"formula": "LiBeAs", "space_group": "P4/nmm", "property": "Seebeck coefficient against doping and temperature", "of": {"carriers": "holes"}, "method": {"name": "Boltzmann equation at a constant relaxation time, on r²SCAN's bands with spin–orbit coupling", "program": "The DFT code and BoltzTraP2 26.3.1", "known_error": "In our only tests with gaps over 1 eV in r²SCAN, on three oxides and TiCoSb, whose gaps reach 2.2 eV, it fell short of all 14 measured coefficients, typically by a third."}, "notes": ["BoltzTraP2 interpolated the bands from 360 k-points that symmetry leaves distinct, and misses further points near the edges by about 1 meV.", "Each mass is that of one parabolic band with as many holes and the same conductivity or Seebeck coefficient.", "The values without an axis are for grains of all orientations side by side.", "While one sign of carrier conducts, the coefficient depends on how the relaxation time changes with energy, and not on its length. The second set of values has scattering in proportion to the density of states, which in doped crystals missed measurements by more, nearly always falling short, and sometimes had the wrong sign.", "The highest power factor is sought among the dopings of 10¹⁷ to 10²¹ per cm³ that give the coefficient the carriers' own sign, and leave the Fermi level within 0.5 eV of the gap.", "Doping only moves the Fermi level in the static crystal's bands, which is crude at 10²¹ per cm³. Phonon drag and polarons are left out, and whether the crystal can be so doped or so heated isn't calculated.", "The remaining notes are on the crystal's structure and ground state.", "The gap in r²SCAN is typically 20 to 30% too narrow, by our tests."], "caution": "Some of these results are doubtful; see the notes after them.", "structure": {"origin_choice": 2, "cell": {"a": 3.738, "c": 6.193}, "sites": [["Li", "2c", 0.25, 0.25, 0.3494], ["Be", "2a", 0.75, 0.25, 0], ["As", "2c", 0.25, 0.25, 0.7776]], "relaxed_in": "r²SCAN", "starting_structure": "a measured one from the Crystallography Open Database"}, "values": {"net_doping_per_cm3": [1e+18, 1e+19, 1e+20, 1e+21], "seebeck_coefficient_microvolt_per_K": {"300 K": [497, 314, 155, 38], "600 K": [617, 420, 230, 76], "900 K": [671, 473, 279, 109]}, "seebeck_coefficient_with_scattering_by_density_of_states_microvolt_per_K": {"300 K": [338, 163, 90, 17], "600 K": [504, 312, 156, 38], "900 K": [584, 389, 208, 61]}, "seebeck_coefficient_by_axis_microvolt_per_K": {"a": {"300 K": [500, 316, 157, 39], "600 K": [620, 423, 232, 78], "900 K": [674, 477, 282, 113]}, "c": {"300 K": [484, 300, 143, 30], "600 K": [599, 402, 213, 56], "900 K": [648, 450, 256, 80]}}, "conductivity_over_relaxation_time_1e18_per_ohm_m_s": {"300 K": [0.073, 0.73, 7.3, 64], "600 K": [0.071, 0.71, 7.0, 61], "900 K": [0.067, 0.67, 6.6, 59]}, "conductivity_over_relaxation_time_by_axis_1e18_per_ohm_m_s": {"a": {"300 K": [0.091, 0.91, 9.2, 84], "600 K": [0.09, 0.9, 9.0, 82], "900 K": [0.087, 0.87, 8.6, 78]}, "c": {"300 K": [0.037, 0.36, 3.4, 23], "600 K": [0.031, 0.31, 3.0, 21], "900 K": [0.027, 0.27, 2.6, 19]}}, "undoped_seebeck_coefficient_microvolt_per_K": {"900 K": 10}, "undoped_seebeck_coefficient_with_scattering_by_density_of_states_microvolt_per_K": {"900 K": -414}, "undoped_seebeck_coefficient_by_axis_microvolt_per_K": {"a": {"900 K": -28}, "c": {"900 K": 377}}, "undoped_conductivity_over_relaxation_time_1e18_per_ohm_m_s": {"900 K": 0.0023}, "undoped_conductivity_over_relaxation_time_by_axis_1e18_per_ohm_m_s": {"a": {"900 K": 0.0031}, "c": {"900 K": 0.00065}}, "undoped_carriers_of_each_sign_per_cm3": {"900 K": 1.6e+16}, "fermi_level_below_the_valence_band_top_eV": {"300 K": [-0.06, 0.01, 0.09, 0.29], "600 K": [-0.2, -0.08, 0.05, 0.28], "900 K": [-0.38, -0.2, -0.01, 0.27]}, "conductivity_mass_in_electron_masses": {"300 K": [0.39, 0.39, 0.39, 0.44], "600 K": [0.4, 0.4, 0.4, 0.46], "900 K": [0.42, 0.42, 0.43, 0.48]}, "seebeck_mass_in_electron_masses": {"300 K": [1.0, 1.1, 1.4, 1.3], "600 K": [1.3, 1.3, 1.3, 1.3], "900 K": [1.3, 1.3, 1.3, 1.3]}, "highest_power_factor_over_relaxation_time_1e10_W_per_m_K2_s": {"300 K": 18, "600 K": 44, "900 K": 74}, "doping_at_that_power_factor_per_cm3": {"300 K": 1e+20, "600 K": 3e+20, "900 K": 5e+20}, "seebeck_coefficient_at_that_power_factor_microvolt_per_K": {"300 K": 134, "600 K": 146, "900 K": 148}, "gap_of_these_bands_eV": 1.33}, "ground_state": {"method": "r²SCAN", "program": "dft", "energy_above_hull_meV_per_atom": 0, "magnetic_order": "none"}, "notes_on_the_results": {"notes": ["The bands have a gap of 1.33 eV, against a gap of 1.42 eV without spin–orbit coupling.", "Within 0.3 eV of their top, the valence bands have maxima at Γ (one valley) and at Γ (one valley, 0.17 eV lower).", "The undoped values hang on the gap, and the coefficient above all on the assumption that electrons and holes have the same relaxation time. At 900 K the two sets disagree even in its sign, so the bands alone don't settle it. At 900 K they hold only for a perfect crystal, since a real one's defects can outnumber so few carriers. At 300 and 600 K the gap is too wide for the sums to give them.", "The remaining notes are on the crystal's structure and ground state.", "Learned potentials relaxed some other structures of this formula and put them higher, and DFT didn't calculate them, so one may still be lower."]}, "run_times": {"this_property": ["r²SCAN+SOC single point with band energies (6 atoms, 100 k-points, bands at 50 k-points): 10 s on 4 vCPUs (AMD EPYC).", "r²SCAN+SOC single point with band energies, 3 runs (6 atoms, 100 k-points): from 6 s (bands at 68 k-points) to 10 s (bands at 118 k-points) on 16 vCPUs (AMD EPYC), summing to 25 s.", "BoltzTraP2, band interpolation and Boltzmann transport (6 atoms, 7 bands, 360 irreducible k-points): 16 s on 4 vCPUs (Intel Xeon).", "BoltzTraP2, band interpolation and search for valleys (6 atoms, 7 bands, 360 irreducible k-points): 16 s on 4 vCPUs (Intel Xeon).", "Together these used 9.5 vCPU-minutes."]}}